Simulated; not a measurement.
{"formula": "Zr2RhGe", "space_group": "Pmc2_1", "property": "plasma frequency and Fermi velocity", "method": {"name": "r²SCAN", "program": "The DFT code and BoltzTraP2 26.3.1", "known_error": "In our tests on 28 metals, its plasma frequencies missed the measured ones by 13% in the median and were mostly too high, most of all in the magnets Fe and FeSn, at 1.7 and 2.6 times the measured."}, "notes": ["BoltzTraP2 interpolated the bands from 1512 irreducible k-points. The sums over the Fermi surface are at 300 K, without spin–orbit coupling. The plasma frequency is Drude's, unscreened. All electrons are taken to have one mean free path λ, which isn't calculated. Correlations that make electrons heavier are left out."], "structure": {"cell": {"a": 4.011, "b": 5.458, "c": 6.86}, "sites": [["Zr", "2a", 0, 0.1248, 0], ["Zr", "2b", 0.5, 0.3908, 0.3525], ["Rh", "2a", 0, 0.4007, 0.623], ["Ge", "2b", 0.5, 0.1038, 0.7184]], "relaxed_in": "r²SCAN", "starting_structure": "a calculated one from the Open Quantum Materials Database"}, "values": {"plasma_frequency_eV": 2.61, "rms_fermi_velocity_1e5_m_per_s": 2.35, "resistivity_times_mean_free_path_1e-16_ohm_m2": 20.2, "lowest_plasma_frequency_eV": 1.9, "highest_plasma_frequency_eV": 3.11, "resistivity_times_mean_free_path_along_best_axis_1e-16_ohm_m2": 15.5, "resistivity_times_mean_free_path_along_worst_axis_1e-16_ohm_m2": 31.6}, "ground_state": {"method": "r²SCAN", "program": "dft", "energy_above_hull_meV_per_atom": 45, "magnetic_order": "none"}, "notes_on_the_results": {"notes": ["The plasma frequency is 3.11 eV along a, 2.67 along c and 1.90 along b, with a root mean square of 2.61. On their own k-mesh, these sums have 0.89 states per eV and atom at the Fermi level.", "The resistivity times λ is 15.5 × 10⁻¹⁶ Ω m² along a, 19.1 along c and 31.6 along b, with a harmonic mean of 20.2."]}, "run_times": {"this_property": ["r²SCAN single point with band energies (8 atoms, 280 k-points, bands at 96 k-points): 26 s on 4 vCPUs (AMD EPYC).", "r²SCAN single point with band energies, 6 runs (8 atoms, 280 k-points): from 12 s (bands at 236 k-points) to 38 s (bands at 1,512 k-points) on 16 vCPUs (AMD EPYC), summing to 2.2 min.", "BoltzTraP2, band interpolation and Boltzmann transport, 4 runs (8 atoms, 7 bands): from 2 s (96 irreducible k-points) to 12 s (1,512 irreducible k-points) on 4 vCPUs (AMD EPYC), summing to 20 s.", "Together these used 39 vCPU-minutes."]}}